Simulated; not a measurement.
{"formula": "Sn4SeS3", "space_group": "Pm", "property": "Mössbauer parameters", "of": {"nucleus": "119Sn"}, "method": {"name": "r²SCAN+rVV10", "program": "dft", "known_error": "In our tests its isomer shifts missed 27 measured ones by 0.12 mm/s on average, and its splittings were typically a quarter off, and too large for tin(II)."}, "notes": ["The parameters are for atoms at rest. Velocities are for the γ ray of 23.87 keV. The splitting has the sign of eQVzz, for the excited level's tabulated quadrupole moment Q of −132 mb (Stone, IAEA, INDC(NDS)-0833, 2021). A site's number counts its element's sites in the structure's order.", "The isomer shift is against CaSnO₃ or SnO₂, from the density at the nucleus by a straight line that is fitted to the measured shifts of 27 sites. How well it ranks similar crystals hasn't been tested.", "Spin–orbit coupling is left out, which can move the gradients at and beside Sn. In our tests it moved some heavy elements' by next to nothing, and Bi's in Bi₂Se₃ by over half."], "caution": "The crystal's structure or ground state is in some doubt; see the notes after the results.", "structure": {"cell": {"a": 4.498, "b": 3.996, "c": 11.243, "beta": 90.02}, "sites": [["Sn", "1a", 0, 0, 0], ["Sn", "1a", 0.2268, 0, 0.5114], ["Sn", "1b", 0.4645, 0.5, 0.2675], ["Sn", "1b", 0.7296, 0.5, 0.7713], ["Se", "1a", 0.8785, 0, 0.2418], ["S", "1a", 0.3499, 0, 0.7413], ["S", "1b", 0.3758, 0.5, 0.0357], ["S", "1b", 0.8476, 0.5, 0.543]], "relaxed_in": "r²SCAN+rVV10", "starting_structure": "a calculated one from the Open Quantum Materials Database"}, "values": {"sites": {"Sn1": {"isomer_shift_mm_per_s": 3.3, "quadrupole_splitting_mm_per_s": 1.06, "Vzz_1e21_V_per_m2": -12.5, "asymmetry": 0.42, "Vzz_axis": "at 59° to its shortest bond (to S)"}, "Sn2": {"isomer_shift_mm_per_s": 3.29, "quadrupole_splitting_mm_per_s": 1.05, "Vzz_1e21_V_per_m2": -12.5, "asymmetry": 0.33, "Vzz_axis": "at 48° to its shortest bond (to S)"}, "Sn3": {"isomer_shift_mm_per_s": 3.28, "quadrupole_splitting_mm_per_s": 0.98, "Vzz_1e21_V_per_m2": -11.6, "asymmetry": 0.4, "Vzz_axis": "at 48° to its shortest bond (to S)"}, "Sn4": {"isomer_shift_mm_per_s": 3.25, "quadrupole_splitting_mm_per_s": 1.15, "Vzz_1e21_V_per_m2": -13.7, "asymmetry": 0.28, "Vzz_axis": "at 45° to its shortest bond (to S)"}}, "mean_isomer_shift_mm_per_s": 3.28}, "ground_state": {"method": "r²SCAN+rVV10", "program": "dft", "energy_above_hull_meV_per_atom": 4, "magnetic_order": "none"}, "notes_on_the_results": {"notes": ["By Löwdin's projections, Sn1's valence shell holds 1.77 s and 1.80 p electrons, of which the p orbital along the axis of Vzz holds 0.71 electrons, and the two across it 0.55 each on average; Sn2's valence shell holds 1.77 s and 1.78 p electrons, of which the p orbital along the axis of Vzz holds 0.71 electrons, and the two across it 0.54 each on average; Sn4's valence shell holds 1.76 s and 1.80 p electrons, of which the p orbital along the axis of Vzz holds 0.72 electrons, and the two across it 0.54 each on average. These counts move charge from anions to cations, so they compare only between sites with like neighbours, and to about 0.03 electron. In our tests an imbalance of under 0.2 electron followed the gradient poorly. In a few test crystals an s electron was worth about +3.6 mm/s of shift, and a p electron −0.4.", "The remaining notes are on the crystal's structure and ground state.", "At its size, the gap in r²SCAN+rVV10 is typically 20 to 40% too narrow, by our tests, and can be under half the real one."]}, "run_times": {"this_property": ["r²SCAN+rVV10 single point with electric field gradients (8 atoms, 196 k-points): 29 s on 4 vCPUs (AMD EPYC).", "r²SCAN+rVV10 single point (8 atoms, 196 k-points): 32 s on 4 vCPUs (AMD EPYC).", "Together these used 4.1 vCPU-minutes."]}}